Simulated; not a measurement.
{"step": "SiClF* → SiF* + Cl*", "face": "CoSi₂(110)", "about": "Part of a network of reactions for the thermal atomic layer deposition of CoSi2 on itself. The slab was cut from the crystal at rev-vdW-DF2's lattice (a = 5.349 Å), and is 7.6 Å thick, with its lowest 60% of atoms held and Co and Si outermost. In rev-vdW-DF2 its surface energy is 16% above that of the lowest face that was tried, (111), at chemical potentials midway between those of the film's equilibria with its two neighbouring solids. In rev-vdW-DF2's tests of this slab with Cl, CO and an adatom, a finer k-mesh than the energies' moved an energy of adsorption by up to 0.03 eV (1.8%), a wider cell (where the site was the same) by 0.02 eV (1.3%), and more held layers by 0.03 eV (1.8%), where the percentages are of those energies' mean size.", "method": "Plane-wave PAW DFT in our DFT code. rev-vdW-DF2 made the structures and vibrations, from starts that learned potentials proposed, and r²SCAN+rVV10, optB88-vdW and RPBE are single points on those structures. optB88-vdW is close kin to rev-vdW-DF2, so their agreement shows little, and RPBE has no dispersion, so it binds large fragments too weakly. A star marks what is adsorbed. Each fragment is alone in its cell on a clean face, where a film that grows is crowded and rough. Energies are electronic, with no zero-point energy unless they say so. The slab is Co30Si60, with its lowest 54 atoms held, in a cell of 1.21 nm² by 25 Å, with a dipole correction. Its k-mesh is 2×2 shifted for structures and 3×3 shifted for energies, which are extrapolated from a Gaussian smearing of 0.2 eV. Each energy had a search for lower electronic states. rev-vdW-DF2's also tested for a magnet, and the other methods have spin only where it found one. Wavenumbers are with the slab held still, so by the reduced mass the stretch of a bond to one of its atoms is too low, by up to about half where that atom is much the lighter. Reactants and products are each at their lowest found, and apart, from runs that aren't among those timed here. Atoms count as bonded within 1.22 times the sum of their covalent radii plus 0.1 Å, and hollows of different stacking aren't told apart.", "search": "The learned potential PET-MAD began 18 scans and 40 guesses with the bonds half made, and refined the lowest, which it also tried at 24 other places. Another learned potential climbed from 32 copies of the lowest tops. DFT tried 4 of the lowest paths, and a lower one may exist. Moves between sites and conformers are taken to be faster than the step. One calculator jumped between all these structures, which is the likely cause of any warning on its trajectory's energy.", "known_errors": ["Against 15 barriers of small molecules on Ru, Rh, Ir and NiAl, derived from measurements (three are those of functionals that match molecular beams, one of them RPBE), the mean absolute error was 0.41 eV (46% of the mean size) in rev-vdW-DF2, 0.50 (55%) in r²SCAN+rVV10, 0.35 (39%) in optB88-vdW and 0.16 (18%) in RPBE. On average rev-vdW-DF2 put the 7 from the gas 0.56 eV (77%) too low, the 5 splittings on the surface 0.29 eV (31%) too low and the 3 recombinations 0.28 eV (22%) too high. In rev-vdW-DF2, 29 differences between them of over 0.2 eV (0.87 on average) were 58% off, and 86% had the right sign. So rev-vdW-DF2 missed our pass mark (0.2 eV and 25%, with differences under 50% off and 85% right in sign). RPBE met it. Trends between faces are barely tested. No measured case had a halogen, a precursor or a large ligand, or was on Mo or a silicide.", "A random 162 steps were searched again on PET-MAD alone, about three times as hard and from another seed. In rev-vdW-DF2 its top was over 0.1 eV lower (about 14% of a typical barrier) in 24, and that much higher in 11. Only 10 of the lower ones were converged saddles that lead to the products, and those were at most 0.5 eV lower.", "As a test of the program alone, VASP made r²SCAN+rVV10 single points on the same structures for 1099 steps of smaller fragments without spin. Its barriers differed from our DFT code's by a mean 0.004 eV (0.6% of their mean size), and by at most 0.03."], "outcome": "The top is a saddle that was converged on DFT's forces, with a negative curvature along its mode. DFT relaxations from its two sides gave the structures before and after it. Those could stop at 0.05 eV/Å, so either may be a shelf and no true minimum.", "top_above_the_reactants_eV": {"rev-vdW-DF2": 0.35, "r²SCAN+rVV10": 0.33, "optB88-vdW": 0.48, "RPBE": 0.38, "range": "0.15 eV, 39% of their mean size (0.15 eV without RPBE)"}, "reaction_energy_eV": {"rev-vdW-DF2": -0.4, "r²SCAN+rVV10": -0.6, "optB88-vdW": -0.25, "RPBE": -0.34, "range": "0.35 eV, 88% of their mean size (0.35 eV without RPBE)", "signs": "agree"}, "rates": {"about": "By transition-state theory, at kT/h over the highest in free energy of the top and the two sides, with no tunnelling, diffusion or count of equivalent paths. Where two fragments meet, a constant is per site, and is to be multiplied by both coverages. The adsorbate's atoms vibrate harmonically on a rigid slab, with imaginary modes and those under 50 cm⁻¹ raised to that, which understates the entropy of what is loosely bound.", "°C": [200, 300, 400], "forward": {"rev-vdW-DF2_zero_point_change_to_the_top_eV": -0.03, "rev-vdW-DF2_prefactor_over_the_top_at_300_°C_per_s": "3.2e+12", "log10_rate_constant_per_s": {"rev-vdW-DF2": [9.0, 9.7, 10.1], "r²SCAN+rVV10": [9.3, 9.9, 10.3], "optB88-vdW": [7.7, 8.6, 9.2], "RPBE": [8.7, 9.4, 9.9], "range": [1.6, 1.3, 1.1], "range_without_RPBE": [1.6, 1.3, 1.1]}}, "backward": {"rev-vdW-DF2_zero_point_change_to_the_top_eV": -0.02, "rev-vdW-DF2_prefactor_over_the_top_at_300_°C_per_s": "8.3e+12", "log10_rate_constant_per_s": {"rev-vdW-DF2": [5.0, 6.4, 7.4], "r²SCAN+rVV10": [3.2, 4.9, 6.1], "optB88-vdW": [5.4, 6.7, 7.6], "RPBE": [5.3, 6.7, 7.6], "range": [2.2, 1.8, 1.5], "range_without_RPBE": [2.2, 1.8, 1.5]}}}, "in_rev-vdW-DF2": {"apart": {"SiClF*": "Si to 1 Co and 1 Si", "Cl*": "Cl to 1 Co and 1 Si", "SiF*": "Si to 2 Co and 4 Si"}, "along_the_path": {"before": {"eV_against_the_top_on_the_structures_mesh": -0.15, "parting_Si2–Cl3_Å": 2.17, "bonded": "Si to 1 Co and 2 Si; Cl to 1 Co"}, "top": {"eV_against_the_top_on_the_structures_mesh": 0.0, "parting_Si2–Cl3_Å": 2.63, "bonded": "Si to 2 Co and 4 Si; Cl to 1 Co"}, "after": {"eV_against_the_top_on_the_structures_mesh": -0.79, "parting_Si2–Cl3_Å": 4.12, "bonded": "Si to 2 Co and 4 Si; Cl to 1 Co and 1 Si"}}, "at_the_top": {"bonds_to_the_slab_Å": {"Si2–Co(s)": [2.6, 2.8], "Si2–Si(s)": [2.62, 2.62, 2.67, 2.69], "Cl3–Co(s)": [2.3]}, "own_bonds_Å": {"F1–Si2": 1.61, "Si2–Cl3": 2.63}, "bader_charge_e": -0.34, "bader_charges_e": {"F1": -0.86, "Si2": 1.07, "Cl3": -0.55}, "work_function_eV": {"clean": 5.09, "with_it": 5.55}, "d_band_centre_of_the_bonded_atoms_when_clean_eV": -1.17, "largest_move_of_a_slab_atom_Å": 0.29, "wavenumbers_cm-1": "102i 61 92 97 177 201 217 252 825", "structure_Å": "F1 0.00 0.00 2.75; Si2 0.55 0.20 1.24; Cl3 2.73 0.98 2.49; Co(s) 2.79 0.98 0.19; Co(s) -1.83 -0.64 0.03; Si(s) -1.35 1.62 0.01; Si(s) -0.05 -2.11 0.00; Si(s) 0.97 2.46 -0.01; Si(s) 2.28 -1.32 0.00"}}, "run_times": ["a search for a fragment's poses with the learned potential PET-MAD (93 atoms): 701 s on 16 vCPUs (AMD EPYC).", "a search for a step's saddles with the learned potential PET-MAD (93 atoms): 1,682 s on 16 vCPUs (Intel Xeon).", "rev-vdW-DF2 search for a saddle and its ends in our DFT code, with the learned potential PET-MAD choosing the steps, 2 runs (93 atoms): 529 to 2,265 s each on 16 vCPUs (AMD EPYC).", "rev-vdW-DF2 relaxation of a slab in our DFT code (90 atoms): 25 s on 16 vCPUs (AMD EPYC).", "rev-vdW-DF2 single point on a slab in our DFT code, with a search for lower electronic states, 3 runs (90 to 93 atoms): 59 to 669 s each on 16 vCPUs (AMD EPYC, Intel Xeon).", "r²SCAN+rVV10 single point on a slab in our DFT code, with a search for lower electronic states, 2 runs (90 to 93 atoms): 132 to 177 s each on 16 vCPUs (AMD EPYC).", "optB88-vdW single point on a slab in our DFT code, with a search for lower electronic states, 2 runs (90 to 93 atoms): 84 to 154 s each on 16 vCPUs (AMD EPYC, Intel Xeon).", "RPBE single point on a slab in our DFT code, with a search for lower electronic states, 2 runs (90 to 93 atoms): 38 to 46 s each on 16 vCPUs (AMD EPYC).", "searches for saddles and their ends with a learned potential, and not DFT (93 atoms): 16 s on one shared H100.", "rev-vdW-DF2 force constants of an adsorbate by finite differences in our DFT code (93 atoms): 197 s on 16 vCPUs (AMD EPYC)."]}